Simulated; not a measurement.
{"formula": "Rb2NaCrO4", "space_group": "P2_1", "property": "magnetic ordering temperature, exchange couplings and magnons", "method": {"name": "r²SCAN+U (U = 1 eV on Cr) fit to collinear orders' energies, with a classical Monte Carlo", "program": "The DFT code and UppASD 6.0.2", "known_error": "On oxides and fluorides with a U it was mostly too low, and came within a quarter of the measured ordering temperature for 7 of 9 in our first test but only 1 of 11 in a second, where it gave 0.1 to 2 times the measured one, and it was far too high for a ferromagnetic iodide."}, "notes": ["These values belong to the calculated collinear order, which may well not be the real one, and another order would have others.", "The couplings are from the energies of collinear orders, with the relaxed crystal held. 21 runs were made, in cells of up to 32 atoms. The k-meshes have 36 to 72 points.", "The Curie–Weiss temperature is much rougher than an ordering temperature, and can have the wrong sign where couplings compete.", "A coupling's neighbours are the number of such pairs that an atom of its first site has, on average.", "With the same couplings, quantum spins S would have mean-field and Curie–Weiss temperatures (S + 1)/S times as large as these classical ones.", "With a U the couplings and magnons may still be too strong. Classical spins order too low, which can hide that in the temperature.", "The remaining notes are on the crystal's structure and ground state.", "r²SCAN+U can choose the wrong magnetic order, or give one to a crystal that really has none.", "With a U, an order of the d orbitals can distort a crystal far more than it really does."], "caution": "The crystal's structure or ground state is in some doubt; see the notes after the results.", "values": {"curie_temperature_K": 8.8, "mean_field_temperature_K": 12, "curie_weiss_temperature_K": 12, "model_keeps_the_order": true, "magnon_bandwidth_meV": 9.1, "spin_wave_stiffness_meV_Å2": 28, "exchange_stiffness_pJ_per_m": 0.08, "mean_spins_with_what_they_induce_μB": {"Cr": 1.0}, "chief_couplings": [{"pair": "Cr–Cr", "distance_Å": 5.33, "neighbours": 2, "J_meV": 0.23}, {"pair": "Cr–Cr", "distance_Å": 5.63, "neighbours": 2, "J_meV": 0.31}, {"pair": "Cr–Cr", "distance_Å": 5.91, "neighbours": 2, "J_meV": 0.05}, {"pair": "Cr–Cr", "distance_Å": 5.98, "neighbours": 2, "J_meV": 0.51}, {"pair": "Cr–Cr", "distance_Å": 6.05, "neighbours": 2, "J_meV": 0.43}, {"pair": "Cr–Cr", "distance_Å": 6.15, "neighbours": 2, "J_meV": 0.01}, {"pair": "Cr–Cr", "distance_Å": 7.89, "neighbours": 2, "J_meV": 0.0}, {"pair": "Cr–Cr", "distance_Å": 8.41, "neighbours": 2, "J_meV": 0.02}]}, "structure": {"cell": {"a": 5.912, "b": 5.983, "c": 7.895, "beta": 92.78}, "sites": [["Rb", "2a", 0.1292, 0, 0.1744], ["Rb", "2a", 0.3062, 0.5029, 0.5138], ["Na", "2a", 0.382, 0.5012, 0.0295], ["Cr", "2a", 0.1984, 0.0024, 0.7442], ["O", "2a", 0.07, 0.4974, 0.1865], ["O", "2a", 0.2002, 0.0109, 0.53], ["O", "2a", 0.3361, 0.7737, 0.8271], ["O", "2a", 0.3414, 0.2322, 0.8214]], "relaxed_in": "r²SCAN+U (U = 1 eV on Cr)", "starting_structure": "a guess, made by putting other elements into another crystal's structure, and relaxing or resizing it with learned potentials"}, "ground_state": {"method": "r²SCAN+U", "program": "dft", "energy_above_hull_meV_per_atom": 0, "magnetic_order": "ferromagnetic", "kind_of_order_is_decided_in_this_method": false}, "notes_on_the_results": {"notes": ["They are fitted to E = −Σ J e·e over pairs of unit vectors, so a positive J favours parallel spins. There are 8 couplings, out to 8.4 Å, which take in those of longer bonds. The fit has no separate term for one bond within that reach, at 8.41 Å, so its coupling is either missing or taken in by others. The fit misses the energies by 0.00 meV per spin, where those energies span 2.1 meV per spin.", "All of one atom's couplings add up to: Cr +3.11 meV.", "In the model this order is stable against every small turn, so no spiral, canting or other order lies lower.", "The magnons are from linear spin-wave theory without anisotropy. Their stiffness is the geometric mean of three principal values that run from 14 to 55 meV Å².", "The remaining notes are on the crystal's structure and ground state.", "The crystal's relaxation began in space group P2_1/m with 16 atoms in the primitive cell, and didn't keep that symmetry.", "The magnetic order is undecided, since the lowest states are too close to rank with confidence.", "In our tests on oxides of tetravalent or pentavalent Cr, so narrow a gap in r²SCAN with a U was typically a quarter of HSE06's. So it may be several times too narrow, though the only one that we could set against measurement was too wide."]}, "run_times": {"this_property": ["r²SCAN+U single point, 21 runs (spin-polarised): from 24 s to 70 s (both of those: 32 atoms, 36 k-points) on 16 vCPUs, summing to 16 min.", "UppASD, classical Heisenberg Monte Carlo temperature scan with the model's ground state and spin waves (2 spins and 16 couplings per cell, supercells of some thousands of spins): 25 s on 16 vCPUs (AMD EPYC).", "Together these used 4.3 vCPU-hours."]}}